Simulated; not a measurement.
{"formula": "USbAs", "space_group": "P4/nmm", "property": "electric field gradients and quadrupole couplings", "method": {"name": "r²SCAN", "program": "dft", "known_error": "In our tests on 74 crystals, none a known magnet or with a U, 83 quadrupole couplings lay typically 10% from the measured ones, but small ones can be far off, and in four salts with nearly degenerate d orbitals Fe's Mössbauer splittings were mostly 1.6 to 3 times too large."}, "notes": ["The gradients are for atoms at rest. Vzz is the tensor's principal value of largest size. A coupling is the size of eQVzz/h, for the isotope's tabulated quadrupole moment Q (Stone, IAEA, INDC(NDS)-0833, 2021).", "Spin–orbit coupling is left out, which can move the gradients at and beside U and Sb. In our tests it moved some heavy elements' by next to nothing, and Bi's in Bi₂Se₃ by over half.", "The gradients are those of the magnetic state, whose order, uneven filling of the orbitals or slight distortion can give a site a gradient or an asymmetry that the structure's symmetry forbids. Where it makes a site's atoms differ, the largest is given. An NQR line leaves out the hyperfine field of that order, which would split it.", "The remaining notes are on the crystal's structure and ground state.", "A partly filled 5f shell has several states in r²SCAN, and a calculation can end in one that is up to 0.1 eV per atom above the lowest, with another gap and another ranking of the magnetic orders. In our tests, r²SCAN's volumes for metals with moments on uranium ran from 4% too small to 7% too large.", "DFT can miss strong correlation in the 5f bands of uranium, so the real states at the Fermi level may be quite different.", "r²SCAN can give a metal moments that are too large, or that the real one lacks, and can choose the wrong order."], "caution": "Some of these results are doubtful; see the notes after them.", "structure": {"origin_choice": 2, "cell": {"a": 4.16, "c": 8.615}, "sites": [["U", "2c", 0.25, 0.25, 0.3025], ["Sb", "2a", 0.75, 0.25, 0], ["As", "2c", 0.25, 0.25, 0.6398]], "relaxed_in": "r²SCAN", "starting_structure": "a measured one from the Crystallography Open Database"}, "values": {"sites": {"U": {"Vzz_1e21_V_per_m2": null}, "Sb": {"Vzz_1e21_V_per_m2": -31.4, "asymmetry": 0.04, "isotope": "121Sb", "quadrupole_coupling_size_MHz": 413, "highest_NQR_line_MHz": 124}, "As": {"Vzz_1e21_V_per_m2": 3.67, "asymmetry": 0.99, "isotope": "75As", "quadrupole_coupling_size_MHz": 27.6, "highest_NQR_line_MHz": 15.9}}}, "ground_state": {"method": "r²SCAN", "program": "dft", "energy_above_hull_meV_per_atom": 23, "magnetic_order": "antiferromagnetic"}, "notes_on_the_results": {"notes": ["In 10²¹ V/m², Vzz comes out as +6.66 (asymmetry 0.57) at U. That isn't given as a value, since the f shell may be partly filled, and this calculation can't be relied on for which of its orbitals are filled.", "By Löwdin's projections, As's p orbital along the axis of Vzz holds 1.18 electrons, and the two across it 1.22 each on average. These counts move charge from anions to cations, so they compare only between sites with like neighbours, and to about 0.03 electron. In our tests an imbalance of under 0.2 electron followed the gradient poorly.", "At Sb, a coarser mesh of k-points may change the gradient by up to a quarter, or by 0.04 × 10²¹ V/m² where it is small.", "Where the asymmetry is near 1, Vzz's sign and axis say little.", "The remaining notes are on the crystal's structure and ground state.", "The ground state's moments on uranium are the spins alone, without the orbital moments that spin–orbit coupling brings. The real moments on uranium, and their order, may be quite different, and in many such metals they vanish.", "In its magnetic order, a distortion strains the crystal by up to 0.8% and shifts atoms by up to 0.05 Å, which is averaged out in the structure that is given."]}, "run_times": {"this_property": ["r²SCAN single point with electric field gradients, 2 runs (12 atoms, spin-polarised): 99 s (300 k-points) and 6.2 min (660 k-points) on 16 vCPUs.", "r²SCAN single point (12 atoms, 300 k-points, spin-polarised): 2.8 min on 16 vCPUs (Intel Xeon).", "Together these used 2.8 vCPU-hours."]}}